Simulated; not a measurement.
{"formula": "Fr2LiAcBr6", "space_group": "Fm-3m", "property": "relaxed structure and formation energy", "method": {"name": "r²SCAN+rVV10", "program": "dft", "known_error": "On compounds with a large volume per atom in our tests, it missed measured formation enthalpies by 0.06 eV per atom and volumes by 1.7% on average."}, "notes": ["A learned potential took the relaxation's first steps, and DFT finished it. No distortion of lower symmetry was looked for, except any that an order of spins or orbitals brings, so the crystal may be unstable against one.", "The values with spin–orbit coupling rest on a further run, with no atom moved. All the others leave it out.", "The hull is built from a list of measured and predicted phases of these elements, in the same method. Most of those were relaxed by a learned potential and then loosely by DFT, which in a few left the potential's cell as it was.", "Our list of phases has no other structure of this formula, so none was compared.", "Nearly all the compounds of Fr from which the hull is built are copies of like elements' compounds, so a missing competing phase is likelier than usual.", "The gap of a halide in r²SCAN+rVV10 is typically 25 to 35% too narrow, by our tests."], "structure": {"cell": {"a": 11.39}, "sites": [["Fr", "8c", 0.25, 0.25, 0.25], ["Li", "4a", 0, 0, 0], ["Ac", "4b", 0.5, 0.5, 0.5], ["Br", "24e", 0.2374, 0, 0]], "relaxed_in": "r²SCAN+rVV10", "before_relaxation": {"source": "a guess, made by putting other elements into another crystal's structure, with its cell estimated from like compounds, by learned potentials and a fit to DFT's volumes", "space_group": "Fm-3m", "cell": {"a": 11.495}, "sites": [["Fr", "8c", 0.25, 0.25, 0.25], ["Li", "4a", 0, 0, 0], ["Ac", "4b", 0.5, 0.5, 0.5], ["Br", "24e", 0.2365, 0, 0]]}}, "values": {"formation_energy_eV_per_atom": -2.093, "energy_above_hull_meV_per_atom": 26, "band_gap_eV": 4.83, "gap_is_direct": true, "least_direct_gap_eV": 4.83, "density_g_per_cm3": 5.21, "volume_Å3_per_atom": 36.94, "magnetic_order": "none", "formation_energy_with_spin_orbit_eV_per_atom": -2.089, "band_gap_with_spin_orbit_eV": 4.74, "least_direct_gap_with_spin_orbit_eV": 4.74, "dimensions_of_bonding": 3, "is_polar": false, "nearest_neighbours_Å": {"Li–Br": 2.7, "Ac–Br": 2.99, "Fr–Br": 4.03}, "neighbours": {"Fr": "12 Br at 4.03 Å [FrBr₁₂ cuboctahedron]", "Li": "6 Br at 2.70 Å [LiBr₆ octahedron]", "Ac": "6 Br at 2.99 Å [AcBr₆ octahedron]", "Br": "1 Li at 2.70 Å, 1 Ac at 2.99 Å and 4 Fr at 4.03 Å"}, "lowest_mixture_of_other_formulas": [{"formula": "Fr2AcBr5", "space_group": "Pnma", "share_of_atoms": 0.8, "formation_energy_eV_per_atom": -2.214, "structure_is_by_analogy": true}, {"formula": "LiBr", "space_group": "Fm-3m", "share_of_atoms": 0.2, "formation_energy_eV_per_atom": -1.736, "structure_is_from": "the Materials Project"}], "energy_above_that_mixture_meV_per_atom": 26}, "notes_on_the_results": {"notes": ["Through its 6 Br, Li shares corners with 6 Ac. Through its 6 Br, Ac shares corners with 6 Li. That count leaves out Fr.", "The formation energy is relative to bcc Fr (a calculated form, as the solid has never been made), bcc Li, fcc Ac and solid Br₂.", "The relaxed crystal is itself among the listed phases, one built by analogy with a form of Cs₂LiPrBr₆.", "Francium and actinium have no stable isotopes, so this crystal is radioactive.", "No moments survive from a start with parallel spins.", "The band gap is direct, at Γ."]}, "run_times": {"relaxation_and_ground_state": ["The learned potential PET-MAD, first guess at the structure, which DFT may not use (10 atoms): 11 s on 4 vCPUs (AMD EPYC).", "r²SCAN+rVV10 single point, 2 runs (10 atoms): 25 s (16 k-points) and 74 s (3×3×3 k-mesh, spin-polarised) on 4 vCPUs (Intel Xeon).", "r²SCAN+rVV10 relaxation (10 atoms, 3×3×3 k-mesh, 6 steps): 2.2 min on 4 vCPUs (Intel Xeon).", "r²SCAN+rVV10 relaxation (10 atoms, 5×5×5 k-mesh, 2 steps): 20 s on 16 vCPUs (Intel Xeon).", "r²SCAN+rVV10 single point with band energies, 2 runs (10 atoms, 3×3×3 k-mesh): 26 s (bands at 2 k-points) and 42 s (bands at 22 k-points) on 4 vCPUs (Intel Xeon).", "r²SCAN+rVV10+SOC single point with band energies (10 atoms, 16 k-points, bands at 6 k-points): 60 s on 16 vCPUs (Intel Xeon).", "Together these used 42 vCPU-minutes."]}}